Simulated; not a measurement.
{"formula": "NiPdGe", "space_group": "P4/nmm", "property": "phonon spectrum", "method": {"name": "harmonic phonons by finite displacements in r²SCAN", "program": "The DFT code for the forces and phonopy 4.13 for the interpolation, with our own scripts for the force constants and sums", "known_error": "In our tests on crystals that r²SCAN makes metals without moments, the entropy at 298 K was typically 2% from the measured one and at worst 13% too low (13 crystals), the highest optical frequency at Γ, without any longitudinal shift, typically 4% and at worst 14% (14), and the zone's boundary wasn't tested."}, "notes": ["The force constants are from frozen waves at 8 distinct wavevectors, on a superlattice that is at least 10 Å across.", "The electrons are smeared by 0.15 eV, which weakens any anomaly that comes from the Fermi surface.", "The sums over the modes are given whether or not the crystal survives to each temperature, and leave out anharmonicity, thermal expansion and the electrons' part.", "The k-points can move a metal's low modes far: in our tests a denser mesh raised one by half in one metal, and made a large imaginary one real in another.", "An instability that the Fermi surface causes between the calculated wavevectors could be missed, as could a weak one to a uniform strain.", "The Debye temperature is that of a Debye spectrum with the same mean frequency, and can lie far from the usual one, which rests on the sound waves.", "The dispersion's lines are in the reciprocal axes of the conventional cell, and run from Γ up to the wave that doubles the primitive cell. A point with * is interpolated, which is least sure for the lowest branches, and can make a real mode imaginary."], "caution": "The crystal's structure or ground state is in some doubt; see the notes after the results.", "structure": {"origin_choice": 2, "cell": {"a": 3.609, "c": 6.214}, "sites": [["Ni", "2a", 0.75, 0.25, 0], ["Pd", "2c", 0.25, 0.25, 0.3604], ["Ge", "2c", 0.25, 0.25, 0.7561]], "relaxed_in": "r²SCAN", "starting_structure": "a calculated one from the Materials Project"}, "values": {"has_imaginary_modes": false, "highest_frequency_cm-1": 307, "optical_frequencies_at_gamma_cm-1": [100, 100, 115, 115, 143, 159, 159, 184, 191, 228, 228, 262, 278, 291, 291], "frequencies_at_zone_boundary_cm-1": {"Z": [49, 49, 72, 72, 122, 133, 133, 141, 149, 155, 155, 196, 229, 229, 260, 290, 290, 292], "M": [77, 77, 106, 106, 122, 122, 123, 123, 167, 167, 194, 194, 211, 211, 253, 253, 307, 307], "A": [91, 91, 91, 91, 118, 118, 123, 123, 166, 166, 200, 200, 206, 206, 256, 256, 305, 305], "R": [99, 99, 105, 105, 106, 106, 135, 135, 158, 158, 211, 211, 249, 249, 253, 253, 275, 275], "X": [99, 99, 101, 101, 110, 110, 134, 134, 160, 160, 196, 196, 248, 248, 253, 253, 280, 280]}, "dispersion_cm-1": {"(ζ, 0, 0)": {"ζ = 0": [0, 0, 0, 100, 100, 115, 115, 143, 159, 159, 184, 191, 228, 228, 262, 278, 291, 291], "ζ = 1/8*": [29, 30, 52, 101, 103, 117, 118, 142, 157, 160, 187, 189, 230, 232, 262, 275, 288, 291], "ζ = 1/4*": [57, 58, 89, 105, 107, 125, 128, 136, 150, 162, 187, 194, 234, 237, 266, 267, 279, 289], "ζ = 3/8*": [81, 82, 102, 107, 109, 124, 131, 140, 149, 163, 190, 199, 241, 242, 257, 266, 274, 285], "ζ = 1/2": [99, 99, 101, 101, 110, 110, 134, 134, 160, 160, 196, 196, 248, 248, 253, 253, 280, 280]}, "(ζ, ζ, 0)": {"ζ = 0": [0, 0, 0, 100, 100, 115, 115, 143, 159, 159, 184, 191, 228, 228, 262, 278, 291, 291], "ζ = 1/8*": [29, 41, 75, 103, 105, 115, 127, 141, 152, 164, 187, 189, 232, 233, 264, 273, 278, 295], "ζ = 1/4": [54, 79, 106, 107, 108, 116, 133, 137, 164, 175, 178, 195, 229, 243, 247, 265, 278, 301], "ζ = 3/8*": [72, 92, 107, 108, 110, 119, 126, 128, 170, 176, 188, 195, 217, 218, 250, 257, 298, 305], "ζ = 1/2": [77, 77, 106, 106, 122, 122, 123, 123, 167, 167, 194, 194, 211, 211, 253, 253, 307, 307]}, "(0, 0, ζ)": {"ζ = 0": [0, 0, 0, 100, 100, 115, 115, 143, 159, 159, 184, 191, 228, 228, 262, 278, 291, 291], "ζ = 1/8*": [15, 15, 37, 95, 95, 119, 119, 143, 159, 159, 182, 192, 228, 228, 261, 281, 290, 290], "ζ = 1/4*": [30, 30, 73, 86, 86, 126, 126, 143, 158, 158, 174, 194, 229, 229, 260, 286, 290, 290], "ζ = 3/8*": [43, 43, 77, 77, 104, 131, 131, 143, 156, 156, 160, 195, 229, 229, 260, 290, 290, 291], "ζ = 1/2": [49, 49, 72, 72, 122, 133, 133, 141, 149, 155, 155, 196, 229, 229, 260, 290, 290, 292]}}, "density_of_states": {"bin_width_cm-1": 20, "percent_of_modes": [0, 1, 2, 4, 10, 15, 11, 5, 8, 9, 3, 7, 9, 7, 6, 2]}, "mean_frequency_cm-1": 173, "mean_frequency_by_element_cm-1": {"Ni": 209, "Pd": 117, "Ge": 193}, "debye_temperature_of_the_mean_frequency_K": 332, "widest_gap_cm-1": 0, "zero_point_energy_meV_per_atom": 32.2, "vibrational_free_energy_meV_per_atom": {"50 K": 32, "100 K": 28, "200 K": 10, "298 K": -19, "600 K": -150, "1000 K": -384}, "vibrational_entropy_J_per_K_mol_atoms": {"50 K": 3.0, "100 K": 10.6, "200 K": 23.7, "298 K": 32.7, "600 K": 49.5, "1000 K": 62.1}, "isochoric_heat_capacity_J_per_K_mol_atoms": {"50 K": 6.7, "100 K": 15.4, "200 K": 21.6, "298 K": 23.3, "600 K": 24.5, "1000 K": 24.8}, "isochoric_specific_heat_at_298_K_J_per_g_K": 0.295, "mean_on_site_force_constant_N_per_m": {"Ni": 166, "Pd": 95, "Ge": 179}, "rms_displacement_along_one_axis_at_298_K_Å": {"Ni": 0.074, "Pd": 0.085, "Ge": 0.074}, "rms_displacement_along_one_axis_at_0_K_Å": {"Ni": 0.04, "Pd": 0.039, "Ge": 0.038}, "rms_displacement_by_axis_at_298_K_Å": {"Ni": {"c": 0.077, "perpendicular to c": 0.072}, "Pd": {"c": 0.072, "perpendicular to c": 0.09}, "Ge": {"c": 0.066, "perpendicular to c": 0.078}}}, "ground_state": {"method": "r²SCAN", "program": "dft", "energy_above_hull_meV_per_atom": 0, "magnetic_order": "none"}, "notes_on_the_results": {"notes": ["The zone's boundary is listed only where a wave doubles the cell. The softest mode there has 38% of its kinetic energy on Ge, 34% on Ni and 28% on Pd, and moves the atoms mostly perpendicular to c.", "The spectrum has no gap wider than 6 cm⁻¹.", "The remaining notes are on the crystal's structure and ground state.", "Learned potentials relaxed some other structures of this formula and put them higher, and DFT didn't calculate them, so one may still be lower."]}, "run_times": {"this_property": ["r²SCAN single point (6 atoms, 1,152 k-points): 16 s on 4 vCPUs (AMD EPYC).", "r²SCAN single point, 25 runs: from 20 s (6 atoms, 1,152 k-points) to 1.7 min (24 atoms, 288 k-points) on 16 vCPUs (AMD EPYC), summing to 20 min.", "phonopy, phonon spectrum and thermal properties from given force constants (6 atoms): 2 s on 4 vCPUs (AMD EPYC).", "phonopy, phonon density of states from given force constants (6 atoms): 1 s on 4 vCPUs (AMD EPYC).", "phonopy, phonon dispersion from given force constants (6 atoms): 2 s on 4 vCPUs (AMD EPYC).", "Together these used 5.5 vCPU-hours."]}}